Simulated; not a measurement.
{"formula": "La2ICl5", "space_group": "Pm", "property": "effective masses", "method": {"name": "r²SCAN+rVV10 without spin–orbit coupling or phonons, as the bare bands' conductivity masses, averaged over each edge's carriers at 300 K", "program": "The DFT code and BoltzTraP2 26.3.1"}, "notes": ["A carrier's mass is the harmonic mean over directions.", "The distance to the next band is the least at one k-point, among the states within 0.1 eV of the edge.", "A density-of-states mass gives the effective density of states at 300 K, and can lie under the conductivity mass where a band isn't parabolic.", "Spin–orbit coupling on its heavy atoms can change the masses markedly.", "Values are capped at 50 mₑ. A heavier mass is only rough, and the interpolation's noise can make it far too light.", "Coordinates of k are in the reciprocal axes of the conventional cell.", "The remaining notes are on the crystal's structure and ground state.", "The gap of a halide in r²SCAN+rVV10 is typically 25 to 35% too narrow, by our tests.", "With spin–orbit coupling a gap in r²SCAN+rVV10 is usually too narrow, so it needn't be nearer the real one than the gap without."], "caution": "Some of these results are doubtful; see the notes after them.", "values": {"electron_mass_mₑ": 37, "electron_masses_by_direction_mₑ": {"along [101]": 25, "at 2° from [10−1]": 39, "along b": "over 50"}, "electron_density_of_states_mass_mₑ": 22, "effective_density_of_conduction_states_at_300_K_per_cm3": 2.6e+21, "conduction_bottom_at": "Γ", "distance_to_the_next_conduction_band_eV": 0.0, "hole_mass_mₑ": 2.9, "hole_masses_by_direction_mₑ": {"along b": 1.9, "at 5° from [101]": 2.6, "at 2° from [10−1]": 9.1}, "hole_density_of_states_mass_mₑ": 3.6, "effective_density_of_valence_states_at_300_K_per_cm3": 1.7e+20, "valence_top_at": "Γ", "distance_to_the_next_valence_band_eV": 0.0}, "structure": {"cell": {"a": 7.354, "b": 4.413, "c": 7.723, "beta": 116.12}, "sites": [["La", "1a", 0, 0, 0], ["La", "1b", 0.3407, 0.5, 0.6647], ["I", "1a", 0.4329, 0, 0.3982], ["Cl", "1a", 0.0663, 0, 0.6325], ["Cl", "1a", 0.5746, 0, 0.9329], ["Cl", "1b", 0.267, 0.5, 0.0019], ["Cl", "1b", 0.7766, 0.5, 0.7496], ["Cl", "1b", 0.9806, 0.5, 0.2518]], "relaxed_in": "r²SCAN+rVV10", "starting_structure": "a calculated one, made by putting other elements into a structure from the Materials Project or the Crystallography Open Database and relaxing it with the learned potential PET-OMat"}, "ground_state": {"method": "r²SCAN+rVV10", "program": "dft", "energy_above_hull_meV_per_atom": 21, "magnetic_order": "none"}, "notes_on_the_results": {"notes": ["Electrons, whose edge lies at Γ: 25.0 mₑ along [101], 39.0 at 2° from [10−1] and 64 along b, with a harmonic mean of 37.0. Their density-of-states mass, with all bands and valleys, is 21.8 mₑ. At the edge's own wavevector, the next band lies 0.09 eV higher. Among the states within 0.1 eV of the edge, that vertical distance falls to zero.", "With spin–orbit coupling the conduction bottom is at the zone-boundary point k = (0, 0.5, 0), so the electrons' masses may differ from these."], "on_the_method": {"known_error": "We have no test on bands as narrow as its electrons', whose masses depend strongly on the functional, and whose real carriers often hop as small polarons, while in our tests the holes' masses of nine semiconductors were 13% off HSE06's."}}, "run_times": {"this_property": ["r²SCAN+rVV10 single point with band energies, 5 runs (8 atoms, 45 k-points): from 9 s (bands at 78 k-points) to 21 s (bands at 320 k-points) on 16 vCPUs (Intel Xeon), summing to 78 s.", "BoltzTraP2, band interpolation and Boltzmann transport (8 atoms, 15 bands, 597 irreducible k-points): 11 s on 4 vCPUs (AMD EPYC).", "Together these used 22 vCPU-minutes."]}}